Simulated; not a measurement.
{"formula": "Ca2YHfP4", "space_group": "P2/m", "property": "optical response and colour of a metal", "method": {"name": "r²SCAN", "program": "dft", "known_error": "In our tests on 21 metals, its reflectance near 633 nm missed the measured one by 4 percentage points in the median, but by 19 to 28 in copper, TiN and AuAl₂, and in an earlier test by 38 in VN."}, "notes": ["The spectrum is that of independent particles, without local fields or spin–orbit coupling. The free electrons' damping isn't calculated, but taken as 0.1 eV. The transitions between bands are smeared by 0.1 eV, and their lifetimes, which would smooth peaks and dips, are left out.", "A reflectance is a flat surface's at normal incidence, and the colour is that of its mirror reflection in daylight. They and ε are means over polarisations. The film is free-standing and has that mean ε, and the sunlight is AM1.5G. The sphere is far smaller than the wavelength, and a value for a range is a mean over photon energy.", "The lowest plasmon is taken as the first energy at which ε₁ rises through zero with an ε₂ under 2, or under 5 if that zero is sharp. The strongest peak of energy loss can lie far higher. Over 8 eV ε₁ often grazes zero, so the plasmon can be many eV wide, and another zero could have counted. Its energy hasn't been tested against measurement."], "values": {"unscreened_plasma_energy_of_free_electrons_eV": 2.89, "least_unscreened_plasma_energy_over_polarisations_eV": 2.33, "polarisation_of_plasmon_and_onset": "in the direction in which the crystal conducts best", "lowest_plasmon_eV": 16.37, "interband_onset_eV": null, "reflectance_percent": {"450 nm": 31, "550 nm": 35, "633 nm": 35, "650 nm": 36}, "permittivity_at_633_nm": {"ε1": 4.0, "ε2": 9.3}, "interband_ε2": {"0.5 eV": 18, "0.75 eV": 16, "1 eV": 7.0, "1.25 eV": 9.9, "1.5 eV": 11, "2 eV": 9.2, "3 eV": 5.4, "5 eV": 9.3}, "colour_CIELAB": {"L*": 66, "a*": -2, "b*": 4, "C*": 5}, "sunlight_absorbed_by_an_opaque_piece_percent": 62, "daylight_through_a_10_nm_film_percent": 44, "width_of_hyperbolic_range_eV": 0.0, "absorption_of_a_small_sphere_in_water_um2_per_um3": {"400 to 700 nm": 20, "700 to 1350 nm": 8.7}, "mean_interband_ε2_from_800_to_2500_nm": 12}, "structure": {"cell": {"a": 6.844, "b": 3.934, "c": 7.019, "beta": 108.75}, "sites": [["Ca", "1a", 0, 0, 0], ["Ca", "1e", 0.5, 0.5, 0], ["Y", "1f", 0, 0.5, 0.5], ["Hf", "1g", 0.5, 0, 0.5], ["P", "2m", 0.2582, 0, 0.7304], ["P", "2n", 0.2715, 0.5, 0.2761]], "relaxed_in": "r²SCAN", "starting_structure": "a calculated one from the Alexandria database"}, "ground_state": {"method": "r²SCAN", "program": "dft", "energy_above_hull_meV_per_atom": 85, "magnetic_order": "none"}, "notes_on_the_results": {"notes": ["The free electrons' plasma energy is 2.89 eV (3.1 at 3° from a, 3.1 along b and 2.3 nearly perpendicular to the ab plane). The plasmon is given for light polarised in the direction in which the crystal conducts best. That polarisation's ε₁ first rises through zero at 1.04 eV, but with an ε₂ of 6.7 that is too damped to count as a plasmon. The lowest zero that is sharp, or has little loss, is the plasmon at 16.37 eV.", "Up to 8 eV, the mean ε₂ of the transitions between bands has local peaks of 22 at 0.6 eV, 11 at 1.5 eV and 9.3 at 5.1 eV. For light polarised in the direction in which the crystal conducts best, the ε₂ of the transitions between bands is already over 1 at 0.3 eV, the lowest energy that is looked at, so no onset is given. A clear window, in which it stays under 1 just above the plasmon, is looked for only where the plasmon lies under 5 eV.", "At 633 nm, depending on the polarisation, the reflectance runs from 31 to 38%, a contrast of 7 points.", "Between 0.5 and 5 eV, a small sphere of it in water absorbs with its most prominent peak at 3.00 eV, where its cross-section for each volume is 28 μm² per μm³ and ε is 1.2 + 5.3i for the polarisation that absorbs most. By 5 eV that cross-section has risen further, to 36. The sphere's plasmon needs ε₁ near −3.5 and a small ε₂.", "From 6.04 eV to 6.66 eV, ε₁ is negative for one polarisation and positive for another, and that is the widest of several such stretches. But to count as hyperbolic it has to be larger in size than ε₂ in both, and no such range is 0.05 eV wide. Within that stretch it comes nearest at 6.14 eV, where ε is −1.0 + 8.4i along b and 0.87 + 7.5i nearly perpendicular to the ab plane."]}, "run_times": {"this_property": ["r²SCAN single point with independent-particle optics (8 atoms, 336 k-points, 168-point k-mesh for the optics, 110 bands, k·p interpolation between the k-points): 66 s on 4 vCPUs (AMD EPYC)."]}}